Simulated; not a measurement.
{"material": "amorphous SiO₂/largely crystalline HfO₂ with an oxide layer of 75% Ca and 25% Nb", "family": "dipole layers between amorphous silica and largely crystalline hafnia", "design": {"dopant": "Nb", "codopant": "Ca", "share": 75}, "added_cations_1e14_per_cm2": {"Ca": 5.44, "Nb": 1.81}, "method": "Learned potentials made this structure. NEP89 quenched the two films, and PET-MAD relaxed them, and then, with every mass set to 25 u, melted the middle of the stack at 5000 K, held it at 3200 K for 4.5 ps, cooled it to 1400 K in 9 ps and then to 100 K, and relaxed it. r²SCAN at 500 eV (PAW, Γ point, dipole correction) then relaxed it for up to 12 steps, towards 0.12 eV/Å. Atoms tagged 0 stayed where the potentials put them, and those tagged 2 moved as one body. The undoped stacks' and crystalline oxides' values were calculated beforehand in the DFT code, with the same PAW files. A threshold shift is the vacuum step of a blank, which is the same stack with a layer of HfO₂, less this stack's.", "check_against_measurements": "This method missed its check: for six elements, differences between mean shifts were 0.32 V off, where 0.25 was allowed and predicting no change gives 0.44. That supports a large change's direction, and not its size. The other quantities are unchecked. No measured shift was compared for Ca. No measured shift was compared for Nb.", "limits": "There is no silicon channel, gate metal or fixed charge, and the layer was put at the interface by hand. The potentials have no explicit long-range electrostatics. PET-MAD's energies favour large dipoles more than r²SCAN's do, so it probably exaggerates differences between layers. The slab's free faces can set its gap. The melt's height is fixed by an assumed volume for each oxide, which the added thickness mostly repeats.", "note": "This is one small glass. Its step scatters from glass to glass by 0.6 to 1.2 V, depending on the layer, so only the mean of many is a prediction. A state's shares are as the DFT code divides it among the atoms, and another division would give other shares.", "zero_of_the_shifts": "The blank only adds HfO₂ to HfO₂, which should shift nothing, yet its vacuum step lies 0.26 ± 0.05 V from that of the stack with no layer, for an unknown cause. So the zero of these shifts is unsure by about that much, and those from the blank were mostly more negative than the measured ones.", "threshold_shift_of_all_cells_V": {"mean": -0.777, "standard_error": 0.077, "cells": 128, "mean_from_the_stack_with_no_layer": -0.513}, "r2SCAN": {"vacuum_step_hafnia_less_silica_eV": -1.006, "slab_gap_eV": 3.174, "highest_filled_state_shares": {"O": 0.93, "Si": 0.0, "Hf": 0.06, "Nb": 0.0, "Ca": 0.01}, "lowest_empty_state_shares": {"O": 0.34, "Si": 0.01, "Hf": 0.05, "Nb": 0.57, "Ca": 0.02}, "threshold_shift_V": -0.084, "largest_force_left_eV_per_angstrom": 0.103, "dopants": {"Ca": {"effective_coordination_number": 4.56, "oxygen_bond_angstrom": 2.294, "share_of_its_oxygens_on_Si": 0.31, "share_of_its_oxygens_on_Hf": 0.69}, "Nb": {"effective_coordination_number": 4.4, "oxygen_bond_angstrom": 1.888, "share_of_its_oxygens_on_Si": 0.22, "share_of_its_oxygens_on_Hf": 0.67}}, "Si_O_Si_bridges": 44, "oxygens_on_one_Si": 8, "O_O_bonds": 0}, "structure_from_the_learned_potentials": {"cell_angstrom": [10.5, 10.5, 29.0], "elements": "O O O Si O O Si Si O O O O O O Si O O Si Si O O O Si O O Si Si Si Si O O O Si Si O O O O O O O O O Si O Si O O O O O O Si Si Si O Si O Si O Si O O Si O Si Si O O O O O O O Hf Hf O O O Hf O O O Hf O Hf Hf O O O O Hf O Hf O O Hf O Hf O Hf O O Hf O Hf O O O O O O Hf O O O O Hf Hf Hf O O O O O Hf O Hf O O O Hf Hf Hf O O Hf O Hf O O O O O Nb O O O O O Ca O Ca O Ca O O Nb O Ca O Ca Ca", "tags": "0101010001001100011110011111000000101000011100110011001110000000111100112121111221111222211111112111122221221222211122112221111212112112212211211111111111111111111", "positions_angstrom": [[1.491, 1.993, 8.797], [2.887, 3.739, 10.571], [9.067, 2.102, 5.291], [5.756, 8.244, 13.091], [9.126, 8.83, 7.449], [2.942, 4.488, 13.193], [10.117, 4.784, 8.173], [3.852, 3.66, 6.46], [1.049, 8.034, 7.515], [5.288, 8.599, 9.871], [8.272, 7.332, 5.448], [5.706, 0.946, 8.018], [7.285, 2.11, 9.775], [0.286, 10.154, 8.976], [5.2, 6.271, 7.075], [8.322, 10.027, 5.253], [3.523, 3.583, 8.02], [0.597, 1.007, 9.78], [3.636, 3.586, 12.036], [0.291, 4.338, 12.57], [7.667, 7.575, 10.383], [2.605, 4.09, 5.548], [10.39, 8.672, 8.451], [1.54, 0.699, 11.082], [9.334, 6.22, 11.775], [8.341, 2.215, 11.011], [6.73, 8.861, 10.476], [9.8, 4.726, 11.359], [1.323, 4.971, 5.922], [8.034, 4.657, 5.645], [4.728, 7.453, 6.069], [4.507, 6.543, 8.522], [7.152, 0.854, 8.769], [3.943, 8.838, 6.365], [2.887, 7.849, 10.336], [4.949, 4.838, 6.37], [10.264, 4.712, 9.782], [9.481, 3.463, 7.469], [6.614, 1.457, 5.572], [8.233, 0.871, 7.55], [0.058, 4.29, 5.183], [7.41, 10.065, 9.679], [5.182, 3.939, 12.262], [4.016, 7.939, 9.158], [1.112, 4.947, 7.55], [1.286, 8.006, 5.903], [9.762, 1.656, 10.414], [3.747, 1.461, 9.867], [4.82, 10.1, 5.938], [6.773, 6.34, 7.336], [8.49, 3.778, 11.41], [10.177, 7.688, 9.699], [9.26, 3.594, 5.852], [5.319, 1.043, 6.428], [2.902, 2.746, 9.251], [4.321, 7.636, 12.562], [3.137, 0.893, 11.271], [9.29, 6.03, 7.533], [9.034, 8.709, 5.824], [0.013, 8.662, 5.175], [8.076, 6.075, 6.452], [2.578, 8.879, 5.514], [1.52, 6.485, 5.425], [8.101, 0.973, 5.927], [6.582, 6.961, 13.466], [3.137, 8.479, 11.813], [9.194, 7.636, 10.992], [1.824, 8.514, 12.755], [3.565, 8.89, 7.944], [4.25, 2.17, 6.032], [6.516, 9.254, 12.065], [7.841, 1.481, 12.352], [6.854, 5.348, 23.119], [2.341, 3.827, 19.727], [4.142, 5.585, 23.219], [4.595, 9.175, 19.486], [5.374, 9.196, 14.37], [5.662, 6.205, 16.311], [0.107, 5.609, 18.1], [4.259, 1.682, 23.258], [8.166, 0.234, 23.261], [5.172, 7.108, 19.004], [7.627, 5.465, 18.031], [9.642, 9.22, 19.687], [7.087, 2.481, 17.742], [6.924, 7.276, 22.432], [1.36, 3.541, 21.65], [5.22, 7.298, 23.652], [10.44, 3.465, 23.238], [8.264, 8.327, 18.504], [2.486, 6.518, 20.291], [1.308, 3.786, 17.776], [2.876, 8.462, 18.338], [1.866, 10.354, 17.859], [8.362, 1.136, 20.838], [2.649, 5.694, 17.783], [9.516, 9.056, 23.054], [5.419, 3.776, 19.842], [3.978, 5.121, 19.382], [3.514, 1.968, 12.432], [8.533, 2.075, 19.025], [7.982, 8.034, 23.825], [8.269, 6.158, 21.288], [9.132, 5.085, 22.812], [5.649, 1.932, 21.825], [6.743, 7.255, 17.66], [2.673, 2.092, 22.177], [4.852, 5.372, 21.404], [0.968, 10.202, 19.737], [2.288, 4.998, 22.656], [2.937, 10.474, 23.418], [8.441, 8.989, 21.343], [6.344, 3.854, 21.67], [7.981, 3.748, 20.21], [3.342, 9.502, 21.078], [1.099, 4.057, 15.793], [10.215, 6.745, 23.298], [4.132, 8.912, 22.888], [1.297, 5.075, 14.191], [9.093, 9.278, 16.687], [4.589, 3.632, 23.733], [5.45, 10.493, 23.378], [7.977, 3.272, 22.717], [6.03, 0.085, 19.776], [10.409, 7.349, 20.055], [9.152, 5.286, 19.512], [0.045, 6.701, 14.504], [9.343, 1.777, 22.595], [9.983, 3.366, 18.676], [0.164, 0.328, 23.206], [7.901, 7.847, 16.006], [6.334, 4.207, 16.91], [6.786, 0.092, 21.753], [1.413, 7.076, 18.664], [7.793, 0.067, 15.541], [2.835, 7.326, 23.114], [1.646, 0.196, 21.685], [5.246, 1.329, 15.614], [1.252, 6.803, 21.907], [5.757, 8.746, 21.485], [0.342, 1.837, 21.159], [10.495, 5.028, 21.175], [0.794, 8.772, 22.021], [6.712, 4.127, 14.965], [1.277, 8.245, 14.559], [9.43, 8.826, 11.984], [9.136, 0.246, 18.218], [4.517, 3.944, 17.546], [5.556, 9.14, 17.322], [3.739, 9.977, 11.72], [3.755, 7.414, 16.561], [3.614, 0.278, 18.62], [6.177, 2.437, 13.563], [0.3, 8.717, 17.704], [8.304, 6.162, 14.476], [1.534, 1.775, 17.515], [2.54, 6.697, 14.78], [5.983, 10.229, 15.82], [10.232, 9.365, 14.986], [8.777, 10.244, 13.34], [2.276, 9.212, 15.825], [4.931, 5.49, 13.98], [5.0, 1.943, 18.753]]}, "structure_after_r2SCAN": {"cell_angstrom": [10.5, 10.5, 29.0], "elements": "O O O Si O O Si Si O O O O O O Si O O Si Si O O O Si O O Si Si Si Si O O O Si Si O O O O O O O O O Si O Si O O O O O O Si Si Si O Si O Si O Si O O Si O Si Si O O O O O O O Hf Hf O O O Hf O O O Hf O Hf Hf O O O O Hf O Hf O O Hf O Hf O Hf O O Hf O Hf O O O O O O Hf O O O O Hf Hf Hf O O O O O Hf O Hf O O O Hf Hf Hf O O Hf O Hf O O O O O Nb O O O O O Ca O Ca O Ca O O Nb O Ca O Ca Ca", "tags": "0101010001001100011110011111000000101000011100110011001110000000111100112121111221111222211111112111122221221222211122112221111212112112212211211111111111111111111", "positions_angstrom": [[1.491, 1.993, 8.797], [2.88, 3.686, 10.555], [9.067, 2.102, 5.291], [5.771, 8.096, 12.996], [9.126, 8.83, 7.449], [3.006, 4.365, 13.165], [10.117, 4.784, 8.173], [3.852, 3.66, 6.46], [1.049, 8.034, 7.515], [5.309, 8.608, 9.819], [8.272, 7.332, 5.448], [5.706, 0.946, 8.018], [7.285, 2.131, 9.746], [0.288, 10.155, 8.967], [5.2, 6.271, 7.075], [8.322, 10.027, 5.253], [3.523, 3.583, 8.02], [0.595, 1.007, 9.768], [3.674, 3.499, 11.98], [0.304, 4.286, 12.518], [7.679, 7.565, 10.346], [2.605, 4.09, 5.548], [10.39, 8.672, 8.451], [1.528, 0.688, 11.077], [9.355, 6.212, 11.762], [8.339, 2.222, 10.982], [6.742, 8.851, 10.454], [9.813, 4.718, 11.331], [1.323, 4.971, 5.922], [8.034, 4.657, 5.645], [4.728, 7.453, 6.069], [4.507, 6.543, 8.522], [7.152, 0.854, 8.769], [3.943, 8.838, 6.365], [2.869, 7.822, 10.275], [4.949, 4.838, 6.37], [10.284, 4.713, 9.77], [9.481, 3.463, 7.469], [6.614, 1.457, 5.572], [8.233, 0.871, 7.55], [0.058, 4.29, 5.183], [7.422, 10.077, 9.69], [5.229, 3.809, 12.131], [4.026, 7.938, 9.142], [1.112, 4.947, 7.55], [1.286, 8.006, 5.903], [9.766, 1.671, 10.39], [3.738, 1.408, 9.834], [4.82, 10.1, 5.938], [6.773, 6.34, 7.336], [8.498, 3.783, 11.379], [10.188, 7.687, 9.697], [9.26, 3.594, 5.852], [5.319, 1.043, 6.428], [2.91, 2.713, 9.233], [4.344, 7.512, 12.421], [3.134, 0.825, 11.237], [9.29, 6.03, 7.533], [9.034, 8.709, 5.824], [0.013, 8.662, 5.175], [8.076, 6.075, 6.452], [2.578, 8.879, 5.514], [1.52, 6.485, 5.425], [8.101, 0.973, 5.927], [6.627, 6.81, 13.28], [3.143, 8.394, 11.765], [9.193, 7.632, 10.98], [1.825, 8.384, 12.689], [3.565, 8.89, 7.944], [4.25, 2.17, 6.032], [6.485, 9.199, 12.04], [7.856, 1.451, 12.298], [6.825, 5.01, 22.926], [2.325, 3.512, 19.525], [4.113, 5.247, 23.026], [4.578, 8.852, 19.32], [5.321, 8.918, 14.327], [5.693, 5.921, 16.107], [0.096, 5.283, 17.923], [4.229, 1.344, 23.065], [8.137, -0.105, 23.068], [5.156, 6.766, 18.796], [7.624, 5.15, 17.846], [9.633, 8.873, 19.528], [7.096, 2.161, 17.547], [6.894, 6.937, 22.24], [1.33, 3.203, 21.457], [5.191, 6.96, 23.459], [10.41, 3.127, 23.045], [8.283, 7.976, 18.34], [2.472, 6.19, 20.101], [1.295, 3.471, 17.623], [2.873, 8.148, 18.184], [1.867, 10.056, 17.688], [8.34, 0.794, 20.652], [2.651, 5.387, 17.584], [9.487, 8.718, 22.861], [5.386, 3.424, 19.656], [3.979, 4.811, 19.192], [3.549, 1.883, 12.399], [8.522, 1.752, 18.856], [7.953, 7.695, 23.632], [8.24, 5.82, 21.095], [9.103, 4.747, 22.62], [5.62, 1.594, 21.632], [6.762, 6.947, 17.484], [2.643, 1.754, 21.984], [4.823, 5.034, 21.211], [0.946, 9.868, 19.55], [2.258, 4.66, 22.463], [2.907, 10.136, 23.225], [8.412, 8.651, 21.151], [6.315, 3.516, 21.478], [7.957, 3.412, 20.016], [3.313, 9.175, 20.891], [1.08, 3.776, 15.628], [10.186, 6.407, 23.106], [4.102, 8.574, 22.695], [1.34, 4.929, 14.149], [9.102, 8.988, 16.533], [4.56, 3.294, 23.54], [5.421, 10.155, 23.186], [7.948, 2.934, 22.524], [6.01, -0.23, 19.587], [10.408, 7.013, 19.874], [9.136, 4.949, 19.325], [0.071, 6.54, 14.496], [9.314, 1.439, 22.402], [9.966, 3.036, 18.484], [0.135, -0.011, 23.013], [7.889, 7.585, 15.834], [6.357, 3.9, 16.722], [6.757, -0.246, 21.56], [1.407, 6.75, 18.472], [7.805, -0.192, 15.392], [2.806, 6.987, 22.921], [1.616, -0.142, 21.492], [5.228, 1.048, 15.541], [1.222, 6.465, 21.714], [5.727, 8.408, 21.292], [0.308, 1.508, 20.956], [10.467, 4.687, 20.981], [0.764, 8.434, 21.828], [6.715, 3.842, 14.775], [1.31, 8.078, 14.496], [9.398, 8.826, 11.969], [9.117, -0.09, 18.05], [4.543, 3.663, 17.343], [5.585, 8.837, 17.2], [3.718, 9.907, 11.69], [3.813, 7.145, 16.451], [3.601, -0.032, 18.459], [6.055, 2.177, 13.435], [0.308, 8.378, 17.504], [8.35, 5.966, 14.266], [1.53, 1.475, 17.338], [2.57, 6.542, 14.687], [6.006, 9.969, 15.727], [10.286, 9.226, 14.892], [9.03, 10.362, 13.322], [2.328, 9.046, 15.722], [5.038, 5.315, 13.873], [4.981, 1.632, 18.512]]}, "run_times": ["melt and quench of 2 cells with the learned potential PET-MAD, 64 runs (163 atoms): 3,437 to 7,328 s each on 4 vCPUs (AMD EPYC).", "r²SCAN relaxation, 128 runs (163 atoms): 124 to 927 s each on 16 vCPUs (AMD EPYC, Intel Xeon).", "HSE06 single point, 4 runs (163 atoms): 582 to 1,084 s each on 16 vCPUs (AMD EPYC, Intel Xeon)."]}